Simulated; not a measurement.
{"formula": "Ba4Sb6O19", "space_group": "I23", "property": "orbital make-up of the electronic states", "method": {"name": "r²SCAN, with Löwdin's projections of the states", "program": "our DFT code", "known_error": "In our tests on 61 crystals, our DFT code and VASP agreed within 0.05 eV on a centre and 1 point on a share nine times in ten, but another choice of orbitals often changes a share by 10 to 60% of itself, and typically moves a centre by 0.1 eV, or by 0.3 for an early metal's d and 0.7 for a metal's p."}, "notes": ["Our DFT code projects the states on free atoms' orbitals, made orthogonal by Löwdin's method, and our own script averages over energy, so counts and shares are approximate.", "A shell's centre is the mean energy of the middle 80% of its filled states, over all its element's atoms, and its marks are the means around their 10% and 90% points. Its count includes its share of the bonds, so a formally empty shell has one too.", "What a shell has below the lowest energy that is counted, as in the 2s bands of N, O and F, is left out, so its count can be short.", "Energies are from the valence-band top, and states are counted down to −12 eV, or −17 for Ba 5p and Sb 5s. A shell may have gaps between its marks, so its centre is a mean and needn't be a level. Weight in a distant band can pull a mark far out, and the centre too.", "The shares of the highest filled and the lowest empty state are means over any states that are degenerate with them. Those within 0.3 eV can differ, since a flatter band nearby can outweigh that state.", "The rest of the states lies in shells that aren't named, such as most elements' outer s, or in no orbital, as between the atoms. Most metals' empty p shells aren't projected on, so their neighbours' counts and shares take in part of that weight.", "The empty d shell of Ba is projected on for the shares, and not for the counts.", "The d shell of Ba is wide enough to take in part of the neighbours' states, so its weight in the filled states can be too high.", "These states are calculated without spin–orbit coupling, which would split Ba 5p and Sb 5p.", "The remaining notes are on the crystal's structure and ground state.", "The gap in r²SCAN is typically 20 to 30% too narrow, by our tests."], "values": {"filled_shells": {"Ba 5p": {"electrons_per_atom": 5.9, "centre_eV": -10.51, "lower_mark_eV": -10.8, "upper_mark_eV": -9.1}, "Sb 5s": {"electrons_per_atom": 0.7, "centre_eV": -8.88, "lower_mark_eV": -10.0, "upper_mark_eV": -6.4}, "Sb 5p": {"electrons_per_atom": 1.1, "centre_eV": -5.4, "lower_mark_eV": -7.5, "upper_mark_eV": -3.6}, "O 2p": {"electrons_per_atom": 5.1, "centre_eV": -2.99, "lower_mark_eV": -6.7, "upper_mark_eV": -1.1}}, "shares_within_0.3_eV_of_the_valence_band_top_percent": {"O 2p": 81, "Ba 5d": 13, "the rest": 6}, "shares_within_0.3_eV_of_the_conduction_band_bottom_percent": {"Sb 5s": 34, "O 2p": 29, "Sb 5p": 2, "Ba 5d": 1, "the rest": 35}, "shares_of_the_highest_filled_state_percent": {"O 2p": 82, "Ba 5d": 12, "the rest": 6}, "shares_of_the_lowest_empty_state_percent": {"Sb 5s": 33, "O 2p": 26, "Sb 5p": 1, "Ba 5d": 1, "the rest": 39}}, "structure": {"cell": {"a": 9.558}, "sites": [["Ba", "8c", 0.1518, 0.1518, 0.1518], ["Sb", "12e", 0.1596, 0.5, 0], ["O", "2a", 0, 0, 0], ["O", "12d", 0.363, 0, 0], ["O", "24f", 0.0178, 0.2906, 0.6575]], "relaxed_in": "r²SCAN", "starting_structure": "a calculated one from the Alexandria database"}, "ground_state": {"method": "r²SCAN", "program": "our DFT code", "energy_above_hull_meV_per_atom": 0, "magnetic_order": "none"}, "notes_on_the_results": {"notes": ["The highest energy at which Ba 5p holds most of the states is −9.69 eV, with no empty range between that and the next filled states."]}, "run_times": {"this_property": ["Our DFT code, r²SCAN single point with density of states, 2 runs (29 atoms, 4×4×4 k-mesh, 8×8×8 k-mesh for the density of states): 43 to 47 s each on 16 vCPUs (AMD EPYC).", "Of these, the runs added for the analysis of the shells (methods run: r²SCAN) used 13 vCPU-minutes.", "Of these, the runs added for the analysis of the band edges (methods run: r²SCAN) used 11 vCPU-minutes.", "A calculation may also rest on runs that weren't added for it."]}}